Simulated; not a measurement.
{"formula": "CaMg14Hf", "space_group": "P4/mmm", "property": "relaxed structure and formation energy", "method": {"name": "r²SCAN", "program": "dft", "known_error": "On alloys and other crystals with few anions or none in our tests, it missed measured formation enthalpies by 0.05 eV per atom and volumes by 1.5% on average. Its competing phases and elements may have used any of our builds. Put on one zero, their energies agreed within 0.13 meV per atom in nine of ten, but about one magnetic run in fifty ended in another state."}, "notes": ["A learned potential took the relaxation's first steps, and DFT finished it. No distortion of lower symmetry was looked for, except any that an order of spins or orbitals brings, so the crystal may be unstable against one.", "The values with spin–orbit coupling rest on a further run, with no atom moved. All the others leave it out.", "The hull is built from a list of measured and predicted phases of these elements, in the same method. Most of those were relaxed by a learned potential and then loosely by DFT, which in a few left the potential's cell as it was.", "In our tests the cohesive energies of 22 transition metals missed by 0.4 eV per atom on average, and a compound carries its elements' errors in proportion.", "The states at the Fermi level are averaged over about 0.1 eV.", "A label such as Mg1 counts that element's sites, in the structure's order.", "The formation energy is relative to fcc Ca, hcp Mg and hcp Hf."], "structure": {"cell": {"a": 6.718, "c": 8.238}, "sites": [["Ca", "1a", 0, 0, 0], ["Mg", "1b", 0, 0, 0.5], ["Mg", "1d", 0.5, 0.5, 0.5], ["Mg", "2e", 0, 0.5, 0.5], ["Mg", "2f", 0, 0.5, 0], ["Mg", "8r", 0.2615, 0.2615, 0.2581], ["Hf", "1c", 0.5, 0.5, 0]], "relaxed_in": "r²SCAN", "before_relaxation": {"source": "a calculated one from the Alexandria database", "space_group": "P4/mmm", "cell": {"a": 6.595, "c": 8.666}, "sites": [["Ca", "1a", 0, 0, 0], ["Mg", "1b", 0, 0, 0.5], ["Mg", "1d", 0.5, 0.5, 0.5], ["Mg", "2e", 0, 0.5, 0.5], ["Mg", "2f", 0, 0.5, 0], ["Mg", "8r", 0.2605, 0.2605, 0.2558], ["Hf", "1c", 0.5, 0.5, 0]]}}, "values": {"formation_energy_eV_per_atom": 0.046, "energy_above_hull_meV_per_atom": 72, "cohesive_energy_eV_per_atom": 1.98, "band_gap_eV": 0.0, "states_at_fermi_level_per_eV_per_atom": 0.48, "unenhanced_sommerfeld_coefficient_mJ_per_K2_per_mol_of_atoms": 1.13, "density_g_per_cm3": 2.5, "volume_Å3_per_atom": 23.24, "magnetic_order": "none", "formation_energy_with_spin_orbit_eV_per_atom": 0.046, "band_gap_with_spin_orbit_eV": 0.0, "states_at_fermi_level_with_spin_orbit_per_eV_per_atom": 0.47, "dimensions_of_bonding": 3, "is_polar": false, "nearest_neighbours_Å": {"Mg–Mg": 3.02, "Mg–Hf": 3.11, "Ca–Mg": 3.27}, "neighbours": {"Ca": "12 Mg (8 at 3.27 and 4 at 3.36 Å) [cuboctahedron]", "Mg1": "12 Mg (8 at 3.18 and 4 at 3.36 Å) [cuboctahedron]", "Mg2": "12 Mg (8 at 3.02 and 4 at 3.36 Å) [cuboctahedron]", "Mg3": "12 Mg (8 at 3.10 and 4 at 3.36 Å) [cuboctahedron]", "Mg4": "8 Mg at 3.19 Å, 2 Ca at 3.36 Å and 2 Hf at 3.36 Å [cuboctahedron]", "Mg5": "10 Mg at 3.02 to 3.51 Å, 1 Hf at 3.11 Å and 1 Ca at 3.27 Å", "Hf": "12 Mg (8 at 3.11 and 4 at 3.36 Å) [cuboctahedron]"}, "lowest_mixture_of_other_formulas": [{"formula": "Mg", "share_of_atoms": 0.688}, {"formula": "CaMg2", "space_group": "P6_3/mmc", "share_of_atoms": 0.188, "formation_energy_eV_per_atom": -0.131, "structure_is_from": "the Materials Project"}, {"formula": "MgHf", "space_group": "P4/nmm", "share_of_atoms": 0.125, "formation_energy_eV_per_atom": -0.007, "structure_is_from": "Alexandria"}], "energy_above_that_mixture_meV_per_atom": 72}, "notes_on_the_results": {"notes": ["Another structure of this formula, one from the Materials Project in space group P-6m2, lies 16 meV per atom above the crystal.", "No lower state came from starting with parallel or opposed spins."]}, "run_times": {"relaxation_and_ground_state": ["The learned potential PET-MAD, first guess at the structure, which DFT may not use (16 atoms): 21 s on 4 vCPUs (AMD EPYC).", "r²SCAN single point, 5 runs (16 atoms): from 13 s (96 k-points, light settings) to 38 s (96 k-points, spin-polarised, light settings) on 4 vCPUs, summing to 1.9 min.", "r²SCAN single point, 5 runs: from 9 s (32 atoms, 48 k-points, spin-polarised, light settings) to 16 s (32 atoms, 64 k-points, spin-polarised, light settings) on 16 vCPUs (AMD EPYC), summing to 64 s.", "r²SCAN relaxation (16 atoms, 96 k-points, 8 steps): 10 s on 16 vCPUs (AMD EPYC).", "r²SCAN single point with band energies (16 atoms, 128 k-points, bands at 88 k-points): 8 s on 16 vCPUs (AMD EPYC).", "r²SCAN single point with density of states (16 atoms, 54 k-points, 432-point k-mesh for the density of states): 7 s on 16 vCPUs (AMD EPYC).", "r²SCAN+SOC single point with density of states (16 atoms, 54 k-points, 432-point k-mesh for the density of states): 29 s on 16 vCPUs (AMD EPYC).", "Together these used 40 vCPU-minutes."]}}